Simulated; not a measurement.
{"step": "Ta(CH3OH)(CH3O)2(NH)* → Ta(CH3O)2(NH)* + CH3OH*", "face": "ε-TaN(10-11)", "about": "Part of a network of reactions for the thermal atomic layer deposition of TaN on itself. The slab was cut from the crystal at rev-vdW-DF2's lattice (a = 5.210, c = 2.913 Å), and is 9.2 Å thick, with its lowest 58% of atoms held and N outermost. In rev-vdW-DF2 it had the lowest surface energy of 12 endings with the film's own formula, of 4 low-index faces that aren't polar, each in its smallest cell. In rev-vdW-DF2's tests of this slab with Cl, CO and an adatom, a finer k-mesh than the energies' moved an energy of adsorption by up to 0.02 eV (0.7%), a wider cell (where the site was the same) by 0.006 eV (0.3%), and more held layers by 0.03 eV (1.1%), where the percentages are of those energies' mean size. Vibrations are taken on a rigid slab, so by the reduced mass the stretch of a bond to one of its N, other than H's, can be a quarter or more too low. The film is taken to be this form of the crystal, though it may grow in another, or be amorphous.", "method": "Plane-wave PAW DFT in our DFT code. rev-vdW-DF2 made the structures and vibrations, from starts that learned potentials proposed, and r²SCAN+rVV10, optB88-vdW and RPBE are single points on those structures. optB88-vdW is close kin to rev-vdW-DF2, so their agreement shows little, and RPBE has no dispersion, so it binds large fragments too weakly. A star marks what is adsorbed. Each fragment is alone in its cell on a clean face, where a film that grows is crowded and rough. Energies are electronic, with no zero-point energy unless they say so. The slab is Ta48N48, with its lowest 56 atoms held, in a cell of 1.12 nm² by 27.5 Å, with a dipole correction. Its k-mesh is 2×2 shifted for structures and 3×3 shifted for energies, which are extrapolated from a Gaussian smearing of 0.2 eV. Each energy had a search for lower electronic states. rev-vdW-DF2's also tested for a magnet, and the other methods have spin only where it found one. Wavenumbers are with the slab held still, so by the reduced mass the stretch of a bond to one of its atoms is too low, by up to about half where that atom is much the lighter. Reactants and products are each at their lowest found, and apart, from runs that aren't among those timed here. Atoms count as bonded within 1.22 times the sum of their covalent radii plus 0.1 Å, and hollows of different stacking aren't told apart.", "search": "The learned potential PET-MAD began 18 scans and 40 guesses with the bonds half made, and refined the lowest, which it also tried at 24 other places. Another learned potential climbed from 32 copies of the lowest tops. DFT tried 4 of the lowest paths, and a lower one may exist. Moves between sites and conformers are taken to be faster than the step. One calculator jumped between all these structures, which is the likely cause of any warning on its trajectory's energy.", "known_errors": ["Against 15 barriers of small molecules on Ru, Rh, Ir and NiAl, derived from measurements (three are those of functionals that match molecular beams, one of them RPBE), the mean absolute error was 0.41 eV (46% of the mean size) in rev-vdW-DF2, 0.50 (55%) in r²SCAN+rVV10, 0.35 (39%) in optB88-vdW and 0.16 (18%) in RPBE. On average rev-vdW-DF2 put the 7 from the gas 0.56 eV (77%) too low, the 5 splittings on the surface 0.29 eV (31%) too low and the 3 recombinations 0.28 eV (22%) too high. In rev-vdW-DF2, 29 differences between them of over 0.2 eV (0.87 on average) were 58% off, and 86% had the right sign. So rev-vdW-DF2 missed our pass mark (0.2 eV and 25%, with differences under 50% off and 85% right in sign). RPBE met it. Trends between faces are barely tested. No measured case had a halogen, a precursor or a large ligand, or was on Mo or a silicide.", "In all 26 whole reactions that were checked against tabulated enthalpies (of metal halides, carbonyls and RuO₄), all four methods put the way from the gaseous precursor to the film too far uphill, by a mean 1.6 to 1.9 eV a molecule (47% to 57% of the mean size). Their spread doesn't show this error, and how it's shared among the steps is unknown.", "A random 162 steps were searched again on PET-MAD alone, about three times as hard and from another seed. In rev-vdW-DF2 its top was over 0.1 eV lower (about 14% of a typical barrier) in 24, and that much higher in 11. Only 10 of the lower ones were converged saddles that lead to the products, and those were at most 0.5 eV lower.", "As a test of the program alone, VASP made r²SCAN+rVV10 single points on the same structures for 1099 steps of smaller fragments without spin. Its barriers differed from our DFT code's by a mean 0.004 eV (0.6% of their mean size), and by at most 0.03."], "outcome": "The top is a saddle that was converged on DFT's forces, with a negative curvature along its mode. DFT relaxations from its two sides gave the structures before and after it. Those could stop at 0.05 eV/Å, so either may be a shelf and no true minimum.", "top_above_the_reactants_eV": {"rev-vdW-DF2": 0.49, "r²SCAN+rVV10": 0.62, "optB88-vdW": 0.53, "RPBE": 0.38, "range": "0.24 eV, 48% of their mean size (0.13 eV without RPBE)"}, "reaction_energy_eV": {"rev-vdW-DF2": -0.7, "r²SCAN+rVV10": -0.72, "optB88-vdW": -0.72, "RPBE": -0.74, "range": "0.04 eV, 6% of their mean size (0.02 eV without RPBE)", "signs": "agree"}, "rates": {"about": "By transition-state theory, at kT/h over the highest in free energy of the top and the two sides, with no tunnelling, diffusion or count of equivalent paths. Where two fragments meet, a constant is per site, and is to be multiplied by both coverages. The adsorbate's atoms vibrate harmonically on a rigid slab, with imaginary modes and those under 50 cm⁻¹ raised to that, which understates the entropy of what is loosely bound.", "°C": [200, 300, 400], "forward": {"rev-vdW-DF2_zero_point_change_to_the_top_eV": -0.06, "rev-vdW-DF2_prefactor_over_the_top_at_300_°C_per_s": "8.7e+13", "log10_rate_constant_per_s": {"rev-vdW-DF2": [9.3, 10.1, 10.8], "r²SCAN+rVV10": [7.9, 9.1, 9.8], "optB88-vdW": [8.9, 9.9, 10.5], "RPBE": [10.5, 11.1, 11.6], "range": [2.6, 2.0, 1.8], "range_without_RPBE": [1.4, 1.0, 1.0]}}, "backward": {"rev-vdW-DF2_zero_point_change_to_the_top_eV": -0.05, "rev-vdW-DF2_prefactor_over_the_top_at_300_°C_per_s": "1.7e+13", "log10_rate_constant_per_s": {"rev-vdW-DF2": [1.0, 3.1, 4.7], "r²SCAN+rVV10": [-0.6, 1.8, 3.6], "optB88-vdW": [0.4, 2.7, 4.3], "RPBE": [1.7, 3.8, 5.2], "range": [2.3, 2.0, 1.6], "range_without_RPBE": [1.6, 1.3, 1.1]}}}, "in_rev-vdW-DF2": {"apart": {"Ta(CH3OH)(CH3O)2(NH)*": "Ta to 1 N and 4 Ta; O to 1 Ta; N to 2 Ta", "Ta(CH3O)2(NH)*": "Ta to 1 N and 4 Ta; O to 1 Ta; N to 2 Ta", "CH3OH*": "O to 1 Ta"}, "along_the_path": {"before": {"eV_against_the_top_on_the_structures_mesh": -0.34, "parting_Ta1–O6_Å": 2.3, "bonded": "Ta to 2 N and 4 Ta; O to 1 Ta; N to 2 Ta"}, "top": {"eV_against_the_top_on_the_structures_mesh": 0.0, "parting_Ta1–O6_Å": 3.38, "bonded": "Ta to 2 N and 4 Ta; O to 1 Ta; N to 2 Ta"}, "after": {"eV_against_the_top_on_the_structures_mesh": -0.12, "parting_Ta1–O6_Å": 4.79, "bonded": "Ta to 2 N and 4 Ta; C to 1 Ta; H to 1 Ta; O to 1 Ta; N to 2 Ta"}}, "at_the_top": {"bonds_to_the_slab_Å": {"Ta1–N(s)": [2.01, 2.17], "Ta1–Ta(s)": [2.83, 3.12, 3.22, 3.52], "O17–Ta(s)": [2.09], "N18–Ta(s)": [2.2, 2.2]}, "own_bonds_Å": {"C2–O6": 1.42, "Ta1–O12": 1.89, "C8–O12": 1.4, "Ta1–O17": 2.08, "C13–O17": 1.44, "Ta1–N18": 2.13}, "bader_charge_e": -0.12, "bader_charges_e": {"Ta1": 2.23, "C2": 0.52, "O6": -1.11, "C8": 0.55, "O12": -1.15, "C13": 0.47, "O17": -1.2, "N18": -1.42}, "work_function_eV": {"clean": 4.28, "with_it": 3.27}, "d_band_centre_of_the_bonded_atoms_when_clean_eV": 0.92, "largest_move_of_a_slab_atom_Å": 0.14, "wavenumbers_cm-1": "42i 19i 27 45 48 59 102 105 122 132 139 144 161 166 185 194 203 211 313 370 448 463 481 521 569 723 862 1006 1021 1071 1127 1129 1138 1140 1154 1156 1381 1386 1413 1422 1425 1429 1433 1439 1441 1444 2653 2909 2931 2932 2974 2980 3004 3011 3033 3212 3248", "structure_Å": "Ta1 0.00 0.00 1.13; C2 1.14 4.20 2.63; H3 1.87 4.29 1.77; H4 1.74 4.02 3.53; H5 0.60 5.16 2.73; O6 0.26 3.11 2.44; H7 -0.34 3.35 1.68; C8 -0.64 -0.45 4.32; H9 -1.73 -0.52 4.48; H10 -0.16 -1.33 4.76; H11 -0.27 0.46 4.81; O12 -0.37 -0.40 2.94; C13 2.65 0.91 2.68; H14 1.90 1.42 3.31; H15 3.11 0.08 3.23; H16 3.43 1.63 2.37; O17 2.01 0.40 1.51; N18 -1.72 1.17 0.66; H19 -2.47 0.77 1.24; Ta(s) -1.48 0.14 -1.27; Ta(s) 0.53 2.81 -0.93; Ta(s) 0.54 -2.47 -0.87; N(s) 0.56 0.76 -0.82; Ta(s) 2.69 0.12 -0.45; N(s) -0.98 -1.46 0.14; Ta(s) -2.64 2.80 -0.51"}}, "run_times": ["a search for a fragment's poses with the learned potential PET-MAD (115 atoms): 1,662 s on 16 vCPUs (Intel Xeon).", "a search for a step's saddles with the learned potential PET-MAD (115 atoms): 1,584 s on 16 vCPUs (AMD EPYC).", "rev-vdW-DF2 search for a saddle and its ends in our DFT code, with the learned potential PET-MAD choosing the steps, 2 runs (115 atoms): 1,358 to 3,120 s each on 16 vCPUs (AMD EPYC).", "rev-vdW-DF2 relaxation of a slab in our DFT code (96 atoms): 72 s on 16 vCPUs (AMD EPYC).", "rev-vdW-DF2 single point on a slab in our DFT code, with a search for lower electronic states, 3 runs (96 to 115 atoms): 88 to 1,166 s each on 16 vCPUs (AMD EPYC, Intel Xeon).", "r²SCAN+rVV10 single point on a slab in our DFT code, with a search for lower electronic states, 2 runs (96 to 115 atoms): 257 to 280 s each on 16 vCPUs (AMD EPYC).", "optB88-vdW single point on a slab in our DFT code, with a search for lower electronic states, 2 runs (96 to 115 atoms): 127 to 153 s each on 16 vCPUs (AMD EPYC, Intel Xeon).", "RPBE single point on a slab in our DFT code, with a search for lower electronic states, 2 runs (96 to 115 atoms): 103 to 223 s each on 16 vCPUs (Intel Xeon).", "searches for saddles and their ends with a learned potential, and not DFT (115 atoms): 45 s on one shared H100.", "rev-vdW-DF2 force constants of an adsorbate by finite differences in our DFT code, 4 runs (115 atoms): 980 to 1,624 s each on 16 vCPUs (AMD EPYC, Intel Xeon)."]}